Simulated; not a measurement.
{"formula": "Ca2Cu2Ga", "space_group": "C2/c", "property": "orbital make-up of the electronic states", "method": {"name": "r²SCAN, with Löwdin's projections of the states", "program": "our DFT code", "known_error": "In our tests on 61 crystals, our DFT code and VASP agreed within 0.05 eV on a centre and 1 point on a share nine times in ten, but another choice of orbitals often changes a share by 10 to 60% of itself, and typically moves a centre by 0.1 eV, or by 0.3 for an early metal's d and 0.7 for a metal's p."}, "notes": ["Our DFT code projects the states on free atoms' orbitals, made orthogonal by Löwdin's method, and our own script averages over energy, so counts and shares are approximate.", "A shell's centre is the mean energy of the middle 80% of its filled states, over all its element's atoms, and its marks are the means around their 10% and 90% points. Its count includes its share of the bonds, so a formally empty shell has one too.", "Energies are from the Fermi level, and states are counted down to −12 eV, or −17 for Ga 4s and Ga 4p. A shell may have gaps between its marks, so its centre is a mean and needn't be a level. Weight in a distant band can pull a mark far out, and the centre too.", "Densities of states are of both spins, and are converged to about 5%, except beside narrow peaks and in dips. Those at the Fermi level are averaged over about 0.1 eV, so beside a steep edge they take in its tail.", "The rest of the states lies in shells that aren't named, such as most elements' outer s, or in no orbital, as between the atoms. Most metals' empty p shells aren't projected on, so their neighbours' counts and shares take in part of that weight.", "The empty d shell of Ca is projected on for the shares, and not for the counts.", "The d shell of Ca is wide enough to take in part of the neighbours' states, so its weight at the Fermi level can be too high."], "caution": "The crystal's structure or ground state is in some doubt; see the notes after the results.", "structure": {"cell": {"a": 9.431, "b": 5.608, "c": 7.922, "beta": 102.31}, "sites": [["Ca", "8f", 0.1517, 0.1303, 0.1526], ["Cu", "8f", 0.1285, 0.3684, 0.5], ["Ga", "4e", 0, 0.631, 0.25]], "relaxed_in": "r²SCAN", "starting_structure": "a calculated one from the Alexandria database"}, "values": {"filled_shells": {"Cu 3d": {"electrons_per_atom": 9.8, "centre_eV": -3.07, "lower_mark_eV": -3.6, "upper_mark_eV": -2.5}, "Ga 4s": {"electrons_per_atom": 1.6, "centre_eV": -6.17, "lower_mark_eV": -7.7, "upper_mark_eV": -1.9}, "Ga 4p": {"electrons_per_atom": 3.4, "centre_eV": -1.97, "lower_mark_eV": -4.4, "upper_mark_eV": -0.2}}, "states_at_the_fermi_level_per_eV_per_atom": 0.57, "mean_states_per_eV_per_atom_in_ranges_from_the_fermi_level": {"−1.5 to 0 eV": 0.47, "−0.3 to 0 eV": 0.63, "0 to 0.3 eV": 0.42, "0 to 1.5 eV": 0.48}, "shares_at_the_fermi_level_percent": {"Ga 4p": 37, "Ca 3d": 34, "Cu 3d": 9, "Ga 4s": 1, "the rest": 19}, "states_at_the_fermi_level_per_eV_per_atom_of_its_element": {"Ca 3d": 0.48, "Cu 3d": 0.13, "Ga 4s": 0.02, "Ga 4p": 1.04}}, "ground_state": {"method": "r²SCAN", "program": "our DFT code", "energy_above_hull_meV_per_atom": 12, "magnetic_order": "none"}, "notes_on_the_results": {"notes": ["Within 1.5 eV of the Fermi level the density of states, per eV and atom and averaged over about 0.1 eV, is highest (0.77) at the upper end of that range. Within 1.5 eV of the Fermi level it is lowest (0.33) at +0.30 eV.", "The remaining notes are on the crystal's structure and ground state.", "The crystal lies 12 meV per atom above another structure of this formula, one from the Materials Project in space group Immm."]}, "run_times": {"this_property": ["Our DFT code, r²SCAN single point with density of states, 2 runs (10 atoms, 320 k-points, 1,764-point k-mesh for the density of states): 44 to 47 s each on 16 vCPUs (AMD EPYC).", "Of these, the runs added for the analysis of the shells (methods run: r²SCAN) used 12 vCPU-minutes.", "Of these, the runs added for the analysis of the Fermi level (methods run: r²SCAN) used 13 vCPU-minutes.", "A calculation may also rest on runs that weren't added for it."]}}